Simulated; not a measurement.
{"molecule": "PbF4", "what": "The cross section and rate for the ionisation of lead tetrafluoride by electrons, with its polarisability, in the gas", "formula": "F4Pb", "about": "Each species is calculated as one molecule in vacuum, in its lowest form found. Molecules are chosen to fill series, and some have never been made.", "series": ["The ions of MF4, in the gas", "The ions of PbX4, in the gas", "The ions of PbFₙ, in the gas"], "method": {"structure": "The lowest form found of the neutral, a singlet, from starts that the learned potential OrbMol-v2 proposed. It was relaxed in ωB97X-D3(BJ), in PySCF.", "cross_section": "The binary-encounter-Bethe (BEB) model of Kim and Rudd (Phys. Rev. A 50, 3954), a formula with no fitted constant, on the binding and kinetic energies of Hartree–Fock orbitals from PySCF 2.15.1. Those are in def2-TZVP. The level with the largest share (78%) of the orbital that ωB97X-D3(BJ)'s ion lacks is moved to ωB97M-V's vertical ionisation energy, as is any that lies above that, and the others keep Hartree–Fock's energies, which are often too deep. The rates depend strongly on those levels, so they're rougher than the peak. It's the total over all the ions that a collision gives, but leaves out excitation followed by autoionisation. Orbitals of like energies are listed together. Atoms beyond Ne have that basis uncontracted, and SBKJC core potentials, after Huo and Kim (Chem. Phys. Lett. 319, 576). Ionisation from those cores is left out. Pb's 5d shell would add 13% to PbF2's peak.", "on_G₀W₀'s_levels": "The same sum, on ωB97X-D3(BJ)'s orbitals in that basis, with their binding energies from PySCF's G₀W₀ (density-fitted, by analytic continuation), and with no level moved. Each estimates a band of the photoelectron spectrum, without spin–orbit coupling, though beyond about 20 eV a real band often breaks up into satellites. Levels that DFT puts deeper than 40 eV only keep DFT's energies, and are marked so. A level's make-up is Löwdin's, in the free atoms' orbitals.", "dipole_and_polarisability": "ωB97M-V without its VV10 term, in PySCF, with all electrons in x2c-TZVPPall and diffuse functions. The polarisability is the electronic part alone, from the dipole in small static fields."}, "checks_against_measurements": ["On 13 measured peak cross sections of main-group molecules (etchants, CO2 and halides of Si, Ga, Ge and Sn), BEB on Hartree–Fock's levels is off by a mean of 1.54 Å² (20.6%), and it misses the limits that were set beforehand (20% in values, 50% in their differences, and 85% of those with the right sign). Its mean signed error is -9.8%, and its largest is 3.71 Å². Its differences between related molecules are 38% off, and 10 of the 11 that are clearly not zero have the right sign. On those 13, BEB on G₀W₀'s levels is off by 22.7%, and misses the limits too. On 7 more (alcohols, oxides of nitrogen and C2H2), which are too few to judge, the two are off by 12.5% and 20.6%, or 16.1% and 19.5% with a rough value for SiMe4.", "The rates, and the cross sections away from the peak, aren't checked.", "On 240 measured photoelectron bands up to 20 eV, of 50 small closed-shell molecules with no metal (matched in order), G₀W₀ is off by a mean of 0.24 eV (1.6%) and at most 1.0 eV, which passes the limit of 3% that was set beforehand. On 58 measured first bands of closed shells, many with heavy atoms, G₀W₀ is off by a mean of 0.15 eV (1.3%) and at most 0.5 eV, which passes the limit of 3% that was set beforehand. Radicals' aren't checked.", "On 16 measured polarisabilities (of hydrides, halides, three metallocenes and OsO4), ωB97M-V is off by a mean of 0.31 Å³ (3.6%), which passes the limit of 6% that was set beforehand, as do its trends. It had no case like this one, so this counts as unchecked."], "doubts": ["Some of these results are doubtful; see the notes after them."], "vertical_ionisation_energy_eV": {"ωB97M-V": 14.81, "PBE0-D3(BJ)": 14.33, "r²SCAN-D4": 13.76, "B2GP-PLYP-D3(BJ)": 15.09, "CCSD(T)": 14.97}, "Hartree–Fock_orbitals_[binding_eV,kinetic_eV,electrons]": [[17.3, 82.1, 6, "moved to the ionisation energy"], [18.1, 84.3, 10], [18.9, 75.7, 6], [22.0, 54.0, 2], [42.9, 105.1, 8], [716.1, 1013.5, 8]], "BEB_cross_section_Å²": {"15 eV": 0.0157, "20 eV": 0.671, "30 eV": 2.78, "50 eV": 5.13, "70 eV": 6.18, "100 eV": 6.69, "200 eV": 6.2, "500 eV": 4.13, "1000 eV": 2.64}, "its_peak": {"eV": 115, "Å²": 6.74}, "BEB_rate_coefficient_for_Maxwellian_electrons_m³_per_s": {"kT = 2 eV": {"value": 1.2e-17, "with_the_methods'_highest_and_lowest_ionisation_energies": [1.1e-17, 2e-17]}, "kT = 3 eV": {"value": 2.3e-16, "with_the_methods'_highest_and_lowest_ionisation_energies": [2.2e-16, 3.2e-16]}, "kT = 5 eV": {"value": 3e-15, "with_the_methods'_highest_and_lowest_ionisation_energies": [2.9e-15, 3.5e-15]}, "kT = 10 eV": {"value": 2.6e-14, "with_the_methods'_highest_and_lowest_ionisation_energies": [2.5e-14, 2.8e-14]}}, "on_G₀W₀'s_levels": {"G₀W₀_levels_[binding_eV,kinetic_eV,electrons,make-up]": [[15.5, 86.3, 12, "100% F 2p"], [15.7, 83.5, 4, "100% F 2p"], [16.7, 74.2, 6, "89% F 2p"], [20.1, 52.1, 2, "56% F 2p, 36% Pb 6s"], [36.6, 105.6, 8, "92% F 2s"], [674.3, 1012.9, 8, "100% F 1s", "DFT's"]], "BEB_cross_section_Å²": {"20 eV": 1.14, "30 eV": 3.58, "50 eV": 6.18, "70 eV": 7.28, "100 eV": 7.76, "200 eV": 7.07, "500 eV": 4.65, "1000 eV": 2.95}, "its_peak": {"eV": 110, "Å²": 7.78}, "BEB_rate_coefficient_for_Maxwellian_electrons_m³_per_s": {"kT = 2 eV": 1.9e-17, "kT = 3 eV": 3.5e-16, "kT = 5 eV": 4.2e-15, "kT = 10 eV": 3.3e-14}, "agreement": "Its first level, at 15.34 eV, is 3% above ωB97M-V's vertical ionisation energy without its spin–orbit shift. Its peak is 16% above that on Hartree–Fock's levels, and its rate at kT = 3 eV is 52% above theirs."}, "in_ωB97M-V": {"dipole_moment_D": 0.02, "mean_polarisability_Å³": 6.01}, "atoms_in_ωB97X-D3(BJ)_Å": "Pb 0.000 0.000 0.000; F -0.281 -1.390 -1.369; F -1.731 0.816 0.474; F 0.799 -0.811 1.609; F 1.210 1.387 -0.707", "notes_on_the_results": {"doubts": ["In the reference determinant of B2GP-PLYP-D3(BJ), PbF4⁺ at the neutral's structure is a mixture of spins (⟨S²⟩ is 0.99, against 0.75 for a pure doublet), which makes B2GP-PLYP-D3(BJ) less sure."]}, "run_times": ["ωB97X-D3(BJ) relaxations of a neutral species, with its vibrations, and its single points in four functionals and with spin–orbit coupling, and its ions at that structure, its Hartree–Fock orbitals and its dipole in small fields, in PySCF (5 atoms): 770 s on 4 vCPUs (AMD EPYC).", "ωB97X-D3(BJ) single points of a neutral and its cation, with the neutral's Hartree–Fock orbitals and G0W0 levels, in PySCF (5 atoms): 38 s on 4 vCPUs (AMD EPYC)."]}